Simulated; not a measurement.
{"reaction": "AlBr3(PMe3) → AlBr3 + PMe3", "what": "Loss of PMe3 from tribromo(trimethylphosphine)aluminium as a neutral molecule, in the gas", "ligands": {"PMe3": "trimethylphosphine"}, "about": "Each species is calculated as one uncharged molecule in vacuum, in its lowest form found, whatever its form in a real solid, liquid or vapour. Molecules are chosen to fill series, and some have never been made.", "series": ["Loss of PMe3 from MBr3(PMe3) as a neutral molecule, in the gas", "Loss of L from AlBr3L as a neutral molecule, in the gas", "Loss of PMe3 from Al(PMe3)Z3 as a neutral molecule, in the gas"], "method": {"program": "The DFT code, in Gaussian basis sets, with all electrons and scalar relativity (X2C).", "structures": "Shapes, conformers and spins were searched with the learned potential OrbMol-v2. The lowest few of each spin were then relaxed in PBE0-D3(BJ), which also gave the harmonic vibrations. That used x2c-TZVPPall on C and H, and the energies' basis on other atoms.", "energies": "Single points on those structures, each with a search for lower electronic states, in x2c-TZVPPall (quadruple zeta from K on) with added diffuse functions, and with no counterpoise correction. Open shells are unrestricted, and so is a singlet where that lowers it. Each species has the spin that is lowest in ωB97M-V, which is the main method. ωB97M(2) is a double hybrid.", "CCSD(T)": "On restricted Hartree–Fock orbitals, in x2c-TZVPPall, plus MP2's change on going to x2c-QZVPPall with added diffuse functions. Hf to Hg instead have cc-pwCVTZ-PP and cc-pwCVQZ-PP, with core potentials. The valence is correlated, with any shells just under it, and the rest is frozen. It isn't extrapolated to a complete basis.", "thermal_terms": "An ideal gas at 1 bar, of rigid rotors with PBE0-D3(BJ)'s unscaled harmonic vibrations. The entropy of modes under about 100 cm⁻¹ is damped by Grimme's formula. Only one conformer counts, so entropies and free energies of floppy molecules are rough. All the methods share these terms, and the spin–orbit shift.", "charges_and_bond_orders": "Intrinsic charges and spin populations come from the DFT code's own form of intrinsic atomic orbitals, and bond orders are Wiberg–Mayer indices in similar orbitals.", "spin_orbit_coupling": "Only degenerate radicals' first-order lowering is counted, from their PBE0 orbitals, or for a free atom from the DFT code's built-in PBE atom."}, "check_against_measurements": "On 25 measured binding enthalpies of neutral ligands (mostly CO on transition metals, and amines and ethers on group 13), ωB97M-V is off by a mean of 13 kJ/mol (12%), and misses the marks that were set beforehand. Its changes between like molecules are 52% off, and 23 of the 27 clear ones have the right sign. The other methods' mean errors are PBE0-D3(BJ) 14% (a miss), r²SCAN-D4 17% (a miss), ωB97M(2) 27% (a miss), CCSD(T) 9.9% on 18. CCSD(T)'s leaves out 2 cases with a free Cu atom or opposed spins, withheld by a rule made after this check showed that such values can be far off.", "check_of_the_search": "Of 139 random reactions that were searched again, with 2.5 times the effort and other random starts, 0 of 263 species and 2 of 32 saddles came out over 4 kJ/mol lower. The largest fall in a barrier was 41 kJ/mol (13%). The reaction enthalpies moved by a mean of 0.1 kJ/mol (0.04%). That leaves out 1 whose repeat hadn't ended.", "products_less_reactants": {"enthalpy_at_298_K_kJ_per_mol": {"ωB97M-V": 149.0, "PBE0-D3(BJ)": 165.4, "r²SCAN-D4": 156.4, "ωB97M(2)": 150.1, "CCSD(T)": 150.0}, "agreement": "The 5 values agree on its sign. They span 16 kJ/mol, or 11% of ωB97M-V's.", "its_parts_kJ_per_mol": {"ωB97M-V electronic energy": 156.7, "spin–orbit shift": 0.0, "PBE0-D3(BJ) zero-point energy": -5.8, "heating to 298 K": -1.9}, "PBE0-D3(BJ)_entropy_at_298_K_J_per_mol_K": 163, "ωB97M-V_Gibbs_energy_at_1_bar_kJ_per_mol": {"298 K": 101, "500 K": 65, "700 K": 29}, "D3(BJ)_dispersion's_part_of_PBE0's_value_kJ_per_mol": 24.7}, "the_broken_bond_in_PBE0-D3(BJ)": {"ligand": "PMe3", "distances_Å": {"Al–P": 2.395}, "bond_order": 0.62, "relaxed_force_constant_N_per_m": 124, "ligand's_intrinsic_charge_e": 0.46, "ligand's_Bader_charge_e": 0.08, "electronic_energy_to_part_the_unrelaxed_fragments_kJ_per_mol": 224, "their_relaxation_afterwards_kJ_per_mol": {"the rest": -32, "the ligand": -19}}, "ceilings_on_the_rate": {"method": "A rough ceiling, as no path was searched: the equilibrium constant, times the rate at which the two products would rejoin if every collision of hard spheres 5 Å across did so, and at most kT/h. A barrier to rejoining, a change of spin or the need to line up makes the real rate lower, perhaps by powers of ten. It's the forward rate alone, in the high-pressure limit, so a small molecule at a reactor's pressure can be far slower, and a surface far faster. The rates aren't checked against measurements, and an error of 10 kJ/mol changes one 8-fold at 300 °C. The methods share their entropies, whose error can be tenfold too, and isn't in the spread.", "200 °C": {"log10_of_the_rate_per_s": {"ωB97M-V": 2.0, "PBE0-D3(BJ)": 0.2, "r²SCAN-D4": 1.2, "ωB97M(2)": 1.9, "CCSD(T)": 1.9}, "spread_across_methods_in_powers_of_ten": 1.8, "in_ωB97M-V": {"set_by": "the products' parting", "ΔH_kJ_per_mol": 146, "log10_of_the_prefactor_of_exp(−ΔH/RT)_per_s": 18.2}}, "300 °C": {"log10_of_the_rate_per_s": {"ωB97M-V": 5.0, "PBE0-D3(BJ)": 3.5, "r²SCAN-D4": 4.3, "ωB97M(2)": 4.9, "CCSD(T)": 4.9}, "spread_across_methods_in_powers_of_ten": 1.5, "in_ωB97M-V": {"set_by": "the products' parting", "ΔH_kJ_per_mol": 145, "log10_of_the_prefactor_of_exp(−ΔH/RT)_per_s": 18.2}}, "400 °C": {"log10_of_the_rate_per_s": {"ωB97M-V": 7.0, "PBE0-D3(BJ)": 5.7, "r²SCAN-D4": 6.4, "ωB97M(2)": 6.9, "CCSD(T)": 6.9}, "spread_across_methods_in_powers_of_ten": 1.3, "in_ωB97M-V": {"set_by": "the products' parting", "ΔH_kJ_per_mol": 143, "log10_of_the_prefactor_of_exp(−ΔH/RT)_per_s": 18.1}}}, "species": [{"species": "AlBr3(PMe3)", "name": "tribromo(trimethylphosphine)aluminium", "formula": "C3H9AlBr3P", "spin": "singlet", "starts_relaxed": {"by the learned potential": 32, "by DFT, until clearly higher": 1}, "in_PBE0-D3(BJ)": {"bonds_to_the_centre": [{"ligand": "Br", "count": 3, "distances_Å": {"Al–Br": 2.282}, "bond_order": 0.87, "relaxed_force_constant_N_per_m": 177, "ligand's_intrinsic_charge_e": -0.36}, {"ligand": "PMe3", "count": 1, "distances_Å": {"Al–P": 2.395}, "bond_order": 0.62, "relaxed_force_constant_N_per_m": 124, "ligand's_intrinsic_charge_e": 0.46}], "angles_degrees": {"Br–Al–Br": [116], "Br–Al–P": [102]}, "centre's_charge_e": {"intrinsic": 0.62, "Bader": 2.33}, "dipole_moment_D": 7.49, "highest_filled_level_eV": -7.68, "orbital_gap_eV": 7.02, "zero_point_energy_kJ_per_mol": 310.7, "entropy_at_298_K_J_per_mol_K": 498, "strongest_harmonic_infrared_bands_[cm⁻¹,km/mol]": [[405, 34], [448, 207], [970, 54], [986, 85], [1315, 31]], "atoms_Å": "Al 0.000 0.000 0.000; Br 1.500 0.728 -1.558; Br -1.814 -1.121 -0.812; Br -0.406 1.428 1.734; C 0.271 -2.539 2.406; P 1.221 -1.753 1.084; C 1.697 -3.074 -0.056; C 2.753 -1.159 1.841; H 0.844 -3.334 2.885; H 0.002 -1.782 3.144; H -0.647 -2.949 1.984; H 0.796 -3.495 -0.503; H 2.310 -2.649 -0.852; H 2.254 -3.858 0.459; H 3.380 -0.717 1.067; H 2.508 -0.384 2.569; H 3.290 -1.970 2.334"}}, {"species": "AlBr3", "name": "aluminium tribromide", "formula": "AlBr3", "spin": "singlet", "starts_relaxed": {"by the learned potential": 16, "by DFT, until clearly higher": 3}, "in_PBE0-D3(BJ)": {"bonds_to_the_centre": [{"ligand": "Br", "count": 3, "distances_Å": {"Al–Br": 2.225}, "bond_order": 1.03, "relaxed_force_constant_N_per_m": 229, "ligand's_intrinsic_charge_e": -0.27}], "angles_degrees": {"Br–Al–Br": [120]}, "centre's_charge_e": {"intrinsic": 0.82, "Bader": 2.31}, "dipole_moment_D": 0.0, "highest_filled_level_eV": -8.61, "orbital_gap_eV": 6.89, "zero_point_energy_kJ_per_mol": 9.5, "entropy_at_298_K_J_per_mol_K": 345, "strongest_harmonic_infrared_bands_[cm⁻¹,km/mol]": [[170, 15], [507, 283]], "atoms_Å": "Al 0.000 0.000 0.000; Br 0.593 -1.362 -1.656; Br -0.031 2.201 -0.326; Br -0.561 -0.838 1.983"}}, {"species": "PMe3", "name": "trimethylphosphine", "formula": "C3H9P", "smiles": "CP(C)C", "spin": "singlet"}], "run_times": ["search over shapes, conformers and spins, with the learned potential OrbMol-v2, 3 runs (4 to 17 atoms): 17 to 62 s each on 4 vCPUs (AMD EPYC).", "PBE0-D3(BJ) relaxations and vibrations, in the DFT code (17 atoms): 338 s on 8 vCPUs (AMD EPYC).", "single points in four functionals, with PBE0's charges and bond orders, in the DFT code (17 atoms): 183 s on 8 vCPUs (AMD EPYC).", "PBE0-D3(BJ) relaxations and vibrations, in the DFT code, 2 runs (4 to 13 atoms): 23 to 179 s each on 4 vCPUs (AMD EPYC).", "single points in four functionals, with PBE0's charges and bond orders, in the DFT code, 2 runs (4 to 13 atoms): 35 to 56 s each on 4 vCPUs (AMD EPYC).", "CCSD(T) in a triple-zeta basis, and MP2 in a quadruple-zeta one, in the DFT code (17 atoms): 19 s on one H200.", "CCSD(T) in a triple-zeta basis, and MP2 in a quadruple-zeta one, in the DFT code (4 atoms): 26 s on 8 vCPUs (AMD EPYC).", "CCSD(T) in a triple-zeta basis, and MP2 in a quadruple-zeta one, in the DFT code (13 atoms): 18 s on 16 vCPUs (AMD EPYC).", "PBE0-D3(BJ) single points of the two unrelaxed fragments, in the DFT code (4 atoms): 9 s on 8 vCPUs (AMD EPYC)."]}